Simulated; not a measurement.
{"formula": "LaAg2In", "space_group": "Fm-3m", "property": "optical response and colour of a metal", "method": {"name": "r²SCAN", "program": "dft", "known_error": "In our tests on 21 metals, its reflectance near 633 nm missed the measured one by 4 percentage points in the median, but by 19 to 28 in copper, TiN and AuAl₂, and in an earlier test by 38 in VN."}, "notes": ["The spectrum is that of independent particles, without local fields or spin–orbit coupling. The free electrons' damping isn't calculated, but taken as 0.1 eV. The transitions between bands are smeared by 0.1 eV, and their lifetimes, which would smooth peaks and dips, are left out.", "A reflectance is a flat surface's at normal incidence, and the colour is that of its mirror reflection in daylight. They and ε are means over polarisations. The film is free-standing and has that mean ε, and the sunlight is AM1.5G. The sphere is far smaller than the wavelength, and a value for a range is a mean over photon energy. The dip is the lowest clear local minimum from 390 to 750 nm, and its place is only rough.", "r²SCAN puts the filled d bands of Ag too high, so any transitions from them begin too low, in a true metal by some tenths of an eV. r²SCAN misplaces the f levels of La, so the transitions from or to them are unreliable.", "The lowest plasmon is taken as the first energy at which ε₁ rises through zero with an ε₂ under 2, or under 5 if that zero is sharp. The strongest peak of energy loss can lie far higher. Over 8 eV ε₁ often grazes zero, so the plasmon can be many eV wide, and another zero could have counted. Its energy hasn't been tested against measurement."], "structure": {"cell": {"a": 7.202}, "sites": [["La", "4a", 0, 0, 0], ["Ag", "8c", 0.25, 0.25, 0.25], ["In", "4b", 0.5, 0.5, 0.5]], "relaxed_in": "r²SCAN", "starting_structure": "a measured one from the Crystallography Open Database"}, "values": {"unscreened_plasma_energy_of_free_electrons_eV": 4.21, "lowest_plasmon_eV": 11.38, "interband_onset_eV": null, "reflectance_percent": {"450 nm": 35, "550 nm": 57, "633 nm": 67, "650 nm": 68}, "permittivity_at_633_nm": {"ε1": -10, "ε2": 13}, "dip_in_reflectance": {"wavelength_nm": 450, "reflectance_percent": 35}, "interband_ε2": {"0.5 eV": 37, "0.75 eV": 31, "1 eV": 32, "1.25 eV": 37, "1.5 eV": 32, "2 eV": 12, "3 eV": 9.5, "5 eV": 7.3}, "plasmonic_quality_−ε1/ε2_at_633_nm": 0.81, "colour_CIELAB": {"L*": 80, "a*": 2, "b*": 22, "C*": 22}, "sunlight_absorbed_by_an_opaque_piece_percent": 41, "daylight_through_a_10_nm_film_percent": 40, "absorption_of_a_small_sphere_in_water_um2_per_um3": {"400 to 700 nm": 24, "700 to 1350 nm": 4.3}, "mean_interband_ε2_from_800_to_2500_nm": 34}, "ground_state": {"method": "r²SCAN", "program": "dft", "energy_above_hull_meV_per_atom": 15, "magnetic_order": "none"}, "notes_on_the_results": {"notes": ["The mean ε₁ first rises through zero at 0.88 eV, but with an ε₂ of 31 that is too damped to count as a plasmon. The lowest zero that is sharp, or has little loss, is the plasmon at 11.38 eV.", "Up to 8 eV, the mean ε₂ of the transitions between bands has local peaks of 37 at 0.6 eV, 37 at 1.3 eV, 11 at 3.2 eV and 4.0 at 7.6 eV. It is already over 1 at 0.3 eV, the lowest energy that is looked at, so no onset is given. A clear window, in which it stays under 1 just above the plasmon, is looked for only where the plasmon lies under 5 eV.", "Between 0.5 and 5 eV, a small sphere of it in water absorbs with its most prominent peak at 2.47 eV, where its cross-section for each volume is 36 μm² per μm³ and ε is −2.3 + 7.2i. By 5 eV that cross-section has risen further, to 71. The sphere's plasmon needs ε₁ near −3.5 and a small ε₂."]}, "run_times": {"this_property": ["r²SCAN single point with independent-particle optics (4 atoms, 9×9×9 k-mesh, 39 empty bands): 2.0 min on 4 vCPUs (AMD EPYC)."]}}